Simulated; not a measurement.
{"series": "On InF₃(01-12), TiCl₄ hands one Cl after another to one In atom", "what_changes": "the number that the atom has already", "about": "These values are gathered from the members' own records, and the series may have further members that aren't given here. A pair of members is compared in the methods that have both. The methods disagree on it if two put it in opposite orders, each by more than any stated margin, and it's otherwise too close to tell if one is within that margin. Signs are counted likewise. A percentage is null where the mean size is within the margin. Agreement between methods doesn't show that they're right.", "quantities": [{"quantity": "the adsorption energy, in eV", "methods_and_checks": ["A model of a step in thermal atomic layer etching. Materials and reagents are varied systematically, so this pair needn't be a known or workable etch. A star marks what is bound to the surface. Each gas is the one written molecule, though some would condense or form dimers, as those of Al and Ga do strongly. Plane-wave PAW DFT on slabs in the DFT code, with no zero-point terms. A learned potential proposed the structures, r²SCAN+rVV10 converged them, and any other method is a single point on those. This sort missed our check against the temperatures at which chlorosilanes begin to exchange Cl for F on fluoride powders, which tests only an order. Over 14 cases, the path's highest point over the free reagent in r²SCAN+rVV10 put 16 of 22 like pairs (73%) in the measured order, where the mark was 75% and chance gives 50%. No other reagent or sort of surface was tested. Si(CH₃)₄, which doesn't react, lay above SiCl₄ on 5 of the 5 fluorides that have both values, where the mark was 5 of 6. No single step's measured barrier was found. RPBE has no dispersion term, so can put a state that dispersion binds, as it does a large adsorbed molecule, far too high. The methods' agreement is therefore also counted without it. A search with twice the effort and another seed led DFT to a highest saddle or a product over 0.1 eV lower in 8 of 28 repeated cases (by up to 1.19 eV), and to another sort of outcome in 3. On bare oxides alone, it found a lower one in 4 of 7. "], "members": [{"member": "0", "note": "F* + TiCl₄ → Cl* + TiFCl₃. The gas is bound as an adduct, by its Ti to the surface's F. Its own record lists a doubt.", "r²SCAN+rVV10": -1.78, "HSE06-D3(BJ)": -1.61, "rev-vdW-DF2": -1.37, "RPBE": 0.14, "ωB97M-V": -1.7}, {"member": "1", "note": "F* + TiCl₄ → Cl* + TiFCl₃. The gas is bound as an adduct, by its Ti to the surface's F.", "r²SCAN+rVV10": -1.83, "HSE06-D3(BJ)": -1.68, "rev-vdW-DF2": -1.43, "RPBE": 0.11, "ωB97M-V": -1.77}, {"member": "2", "note": "F* + TiCl₄ → Cl* + TiFCl₃. The gas is bound as an adduct, by its Ti to the surface's F. Once the gas had left, the ligand moved to another atom. The forms with several ligands are from one search alone. Its starting surface may be metastable. Its own record lists a doubt.", "r²SCAN+rVV10": -1.97, "HSE06-D3(BJ)": -1.8, "rev-vdW-DF2": -1.51, "RPBE": 0.09, "ωB97M-V": -1.91}], "agreement": {"margin": 0.03, "all methods but RPBE": {"on_each_member's_sign": {"agree": 3, "disagree": 0}, "on_each_pair's_order": {"agree": 3, "disagree": 0}}, "all methods": {"on_each_member's_sign": {"agree": 0, "disagree": 3}, "on_each_pair's_order": {"agree": 1, "disagree": 0, "too_close_to_tell": 2}}, "HSE06-D3(BJ) against r²SCAN+rVV10": {"on_each_member's_sign": {"agree": 3, "disagree": 0}, "on_each_pair's_order": {"agree": 3, "disagree": 0}, "mean_difference": 0.163, "mean_absolute_difference_as_percent_of_the_mean_size": 8.8, "mean_absolute_difference_in_changes_between_members_as_percent_of_their_mean_size": 10.5}, "rev-vdW-DF2 against r²SCAN+rVV10": {"on_each_member's_sign": {"agree": 3, "disagree": 0}, "on_each_pair's_order": {"agree": 3, "disagree": 0}, "mean_difference": 0.423, "mean_absolute_difference_as_percent_of_the_mean_size": 22.8, "mean_absolute_difference_in_changes_between_members_as_percent_of_their_mean_size": 31.6}, "ωB97M-V against r²SCAN+rVV10": {"on_each_member's_sign": {"agree": 3, "disagree": 0}, "on_each_pair's_order": {"agree": 3, "disagree": 0}, "mean_difference": 0.0667, "mean_absolute_difference_as_percent_of_the_mean_size": 3.6, "mean_absolute_difference_in_changes_between_members_as_percent_of_their_mean_size": 10.5}, "RPBE against r²SCAN+rVV10": {"on_each_member's_sign": {"agree": 0, "disagree": 3}, "on_each_pair's_order": {"agree": 1, "disagree": 0, "too_close_to_tell": 2}, "mean_difference": 1.97, "mean_absolute_difference_as_percent_of_the_mean_size": 106.1, "mean_absolute_difference_in_changes_between_members_as_percent_of_their_mean_size": 73.7}}}, {"quantity": "the reaction energy, in eV", "methods_and_checks": ["A model of a step in thermal atomic layer etching. Materials and reagents are varied systematically, so this pair needn't be a known or workable etch. A star marks what is bound to the surface. Each gas is the one written molecule, though some would condense or form dimers, as those of Al and Ga do strongly. Plane-wave PAW DFT on slabs in the DFT code, with no zero-point terms. A learned potential proposed the structures, r²SCAN+rVV10 converged them, and any other method is a single point on those. This sort missed our check against the temperatures at which chlorosilanes begin to exchange Cl for F on fluoride powders, which tests only an order. Over 14 cases, the path's highest point over the free reagent in r²SCAN+rVV10 put 16 of 22 like pairs (73%) in the measured order, where the mark was 75% and chance gives 50%. No other reagent or sort of surface was tested. Si(CH₃)₄, which doesn't react, lay above SiCl₄ on 5 of the 5 fluorides that have both values, where the mark was 5 of 6. No single step's measured barrier was found. RPBE has no dispersion term, so can put a state that dispersion binds, as it does a large adsorbed molecule, far too high. The methods' agreement is therefore also counted without it. A search with twice the effort and another seed led DFT to a highest saddle or a product over 0.1 eV lower in 8 of 28 repeated cases (by up to 1.19 eV), and to another sort of outcome in 3. On bare oxides alone, it found a lower one in 4 of 7. "], "members": [{"member": "0", "note": "F* + TiCl₄ → Cl* + TiFCl₃. Its own record lists a doubt.", "r²SCAN+rVV10": -0.53, "HSE06-D3(BJ)": -0.59, "rev-vdW-DF2": -0.55, "RPBE": -0.46, "ωB97M-V": -0.57}, {"member": "1", "note": "F* + TiCl₄ → Cl* + TiFCl₃.", "r²SCAN+rVV10": -0.2, "HSE06-D3(BJ)": -0.23, "rev-vdW-DF2": -0.24, "RPBE": -0.07, "ωB97M-V": -0.24}, {"member": "2", "note": "F* + TiCl₄ → Cl* + TiFCl₃. Once the gas had left, the ligand moved to another atom. A first search with the ligand held on the reacting atom put it 0.1 eV higher in r²SCAN+rVV10. The forms with several ligands are from one search alone. Its starting surface may be metastable. Its own record lists a doubt.", "r²SCAN+rVV10": -0.23, "HSE06-D3(BJ)": -0.26, "rev-vdW-DF2": -0.26, "RPBE": -0.08, "ωB97M-V": -0.27}], "agreement": {"margin": 0.03, "all methods but RPBE": {"on_each_member's_sign": {"agree": 3, "disagree": 0}, "on_each_pair's_order": {"agree": 2, "disagree": 0, "too_close_to_tell": 1}}, "all methods": {"on_each_member's_sign": {"agree": 3, "disagree": 0}, "on_each_pair's_order": {"agree": 2, "disagree": 0, "too_close_to_tell": 1}}, "HSE06-D3(BJ) against r²SCAN+rVV10": {"on_each_member's_sign": {"agree": 3, "disagree": 0}, "on_each_pair's_order": {"agree": 2, "disagree": 0, "too_close_to_tell": 1}, "mean_difference": -0.04, "mean_absolute_difference_as_percent_of_the_mean_size": 12.5, "mean_absolute_difference_in_changes_between_members_as_percent_of_their_mean_size": 9.1}, "rev-vdW-DF2 against r²SCAN+rVV10": {"on_each_member's_sign": {"agree": 3, "disagree": 0}, "on_each_pair's_order": {"agree": 2, "disagree": 0, "too_close_to_tell": 1}, "mean_difference": -0.03, "mean_absolute_difference_as_percent_of_the_mean_size": 9.4, "mean_absolute_difference_in_changes_between_members_as_percent_of_their_mean_size": 6.1}, "ωB97M-V against r²SCAN+rVV10": {"on_each_member's_sign": {"agree": 3, "disagree": 0}, "on_each_pair's_order": {"agree": 2, "disagree": 0, "too_close_to_tell": 1}, "mean_difference": -0.04, "mean_absolute_difference_as_percent_of_the_mean_size": 12.5, "mean_absolute_difference_in_changes_between_members_as_percent_of_their_mean_size": 0.0}, "RPBE against r²SCAN+rVV10": {"on_each_member's_sign": {"agree": 3, "disagree": 0}, "on_each_pair's_order": {"agree": 2, "disagree": 0, "too_close_to_tell": 1}, "mean_difference": 0.117, "mean_absolute_difference_as_percent_of_the_mean_size": 36.5, "mean_absolute_difference_in_changes_between_members_as_percent_of_their_mean_size": 24.2}}}]}